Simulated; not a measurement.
{"formula": "Cu3Se8", "space_group": "R-3", "property": "Bader charges", "method": {"name": "r²SCAN, with Bader's analysis of the density", "program": "our DFT code", "known_error": "In our tests on over 100 crystals, our DFT code's and VASP's mean charges of an element differed by 0.01 e in the median, and by about 0.3 e at most, in perchlorates, where our DFT code's match a calculation with all the electrons."}, "notes": ["A Bader charge is not an oxidation state: in a salt it's usually smaller, and in an alloy it also counts how the atoms share the space.", "Our own script averages the atoms' charges, and gives any maximum of the density on a bond between two like atoms of a non-metal or metalloid to those atoms.", "Electrons between the atoms, as in an electride, count as an atom's unless the density has a maximum there."], "values": {"mean_charges_e": {"Cu": 0.54, "Se": -0.2}, "mean_basin_volumes_Å3": {"Cu": 12.1, "Se": 23.8}}, "structure": {"cell": {"a": 8.698, "c": 10.381}, "sites": [["Cu", "9d", 0.5, 0, 0.5], ["Se", "6c", 0, 0, 0.1122], ["Se", "18f", 0.0222, 0.2626, 0.3708]], "relaxed_in": "r²SCAN", "starting_structure": "a calculated one from the Alexandria database"}, "ground_state": {"method": "r²SCAN", "program": "our DFT code", "energy_above_hull_meV_per_atom": 76, "magnetic_order": "none"}, "run_times": {"this_property": ["Our DFT code, r²SCAN single point with Bader charges (11 atoms, 432 k-points): 27 s on 16 vCPUs (Intel Xeon)."]}}